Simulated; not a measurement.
{"film": "amorphous Ga₂O₃", "defect": "an oxygen vacancy", "method": "Plane-wave PAW DFT in VASP 6.6.1, with the potentials In_d, Ga_d_GW, Zn, O and H, at 450 eV, in a periodic amorphous cell of about 72 metal atoms, made self-consistent at the one k-point (¼, ¼, ¼). Each run begins with a rough one in PBEsol, which in a charged cell gives a BRMIX warning, as it starts from neutral atoms. Every run is a single point at a structure that r²SCAN relaxed in our DFT code, in a cell that a learned potential had quenched. A defect's structure is a minimum from a search about one site. It needn't be the lowest there, nor its charge the stable one. The cell has one defect for about 100 O, and a uniform background cancels any charge. Its O are matched to the perfect film's by the least movement, which also names any vacant site, and a distance from the defect is from the nearest of that site and its H. r²SCAN and LAK are meta-GGAs, and HSE06 is a screened hybrid. A quadrupole coupling, as NMR sees it, is C_Q = eQV_zz/h, where V_zz is the largest principal value in size of the electric field gradient at the nucleus, with the atoms at rest and no spin. η is that tensor's asymmetry, from 0 to 1, and near 1 the sign of C_Q means little. Q is 2.85783 for ²H, −25.58 for ¹⁷O, 772 for ¹¹⁵In, 107 for ⁷¹Ga and 122 for ⁶⁷Zn, in mb (Pyykkö, Mol. Phys. 116, 1328, 2018), the last good to 8%. The cores are frozen, so their polarisation is left out. The atoms described are any H, any hydroxyl's O, the nearest metal to any H on metal and, where electrons are trapped, the nearby metal or pair of metals whose spheres gain most s electrons in r²SCAN. Beside an H, those must also match the metals that hold the electrons in our DFT code. If that leaves no O or no metal, the most changed one is added, which is that within 4 Å whose 1s level the defect moves most, up or down. In, Ga and Zn count as bonded to O within 2.65, 2.35 and 2.5 Å, and to H within 2.45, 2.2 and 2.25, and H to O within 1.3.", "film's_making": "The film is modelled by 8 cubic, periodic and stoichiometric cells of 180 atoms, with no surface and no hydrogen of their own. A learned potential cooled each from a melt, at 10 K/ps from 1,900 to 700 K, at no pressure. r²SCAN relaxed the cells to zero pressure, though a cube keeps a shear stress of about 1 GPa, and aged them: it put a vacancy (neutral, and +2) or a proton at each O, or a hydride beside each metal atom, relaxed, undid that and relaxed again, and kept any form that was over 0.04 eV lower with no O–O or metal–metal bond. A wider search can still find lower ones. A sputtered or ALD film isn't made so, and its structure may differ.", "known_errors": "Against PySCF's r²SCAN with all electrons in 11 small molecules, the gradients at In, Ga and Zn were on average 10 to 12% too small with the usual potentials, and 2 to 4% with semicore ones, which free the next s and p shells. With either they were about 4% too small at O, and 3% too large at H. In four cells of amorphous InGaZnO₄, semicore potentials raised In's by 10%, Ga's by 9% and Zn's by 4%. No value here is corrected for that. In five defects' cells with the usual potentials, a cutoff of 600 eV or four k-points moved an element's in r²SCAN by under 1% on average. No larger cell was tried, and no second code has repeated a film.", "lab_check": "Against seven measured couplings of Zn, Ga and O in crystalline oxides and hydroxides, r²SCAN's median miss was 20%, which misses our bar of 15%, LAK's 20% and HSE06's 18%. r²SCAN's were 20 to 26% too small at three Ga, 43% at the one Zn, and up to 17% too large at three O. With semicore potentials, which we tried afterwards, its median miss was 18%. We found none at In or H, or in a film.", "series": "Quadrupole couplings: oxygen vacancies in amorphous Ga₂O₃", "cell": {"name": "cell 2, site 103, from a later search", "atoms_with_no_defect": "Ga72 O108", "side_Å": 12.88, "film's_density_g/cm³": 5.26}, "charge": "+2", "metals_about_the_vacant_site_in_the_perfect_film": "Ga4", "atoms_within_4_Å_of_the_defect_or_described_below,_by_their_numbers_in_this_cell,_xyz_in_Å": "the vacant site: 0.00 0.00 0.00; O 100: -0.32 1.60 0.75; Ga 18: 1.39 1.06 0.93; Ga 64: -1.87 0.93 0.05; O 106: 0.49 -1.39 1.79; O 169: -2.03 -0.45 -1.18; O 81: 0.39 -1.85 -1.51; Ga 10: 0.23 -2.47 0.23; O 95: 2.53 -0.13 0.05; Ga 54: -0.71 -0.61 -2.53; O 121: 0.88 0.53 -2.65; O 139: -1.27 2.11 -1.55; O 172: -2.52 -0.24 1.58; Ga 17: 2.45 0.05 -1.84; O 101: -1.57 -2.59 0.69; Ga 53: 0.35 2.90 -1.07; O 140: 1.99 2.45 -0.24; Ga 38: -1.38 -1.61 2.39; O 163: 1.51 1.55 2.73; Ga 12: -2.91 -1.92 -0.39; O 102: -2.88 2.40 0.62", "nuclei": [{"nucleus": "¹⁷O of atom 169", "is": "the most changed O within 4 Å", "neighbours_(and_how_many_O_each_metal_has)": "Ga at 1.85 Å (5 O), Ga at 1.89 Å (4 O), Ga at 1.90 Å (5 O)", "from_the_defect_Å": 2.39, "in_the_perfect_film": "Ga at 1.85 Å (4 O), Ga at 1.95 Å (6 O), Ga at 2.00 Å (6 O)", "moved_from_there_Å": 0.25, "in_the_perfect_film_in_r²SCAN": {"C_Q_MHz": 4.77, "η": 0.26}, "C_Q_MHz": {"r²SCAN": 5.69, "LAK": 5.33, "HSE06": 5.88}, "η": {"r²SCAN": 0.09, "LAK": 0.09, "HSE06": 0.1}}, {"nucleus": "⁷¹Ga of atom 54", "is": "the most changed metal within 4 Å", "neighbours": "O at 1.90, 1.94, 1.96, 1.96 and 1.98 Å; nearest metal Ga at 2.88 Å", "from_the_defect_Å": 2.7, "in_the_perfect_film": "O at 1.91, 1.93, 1.95, 1.98, 2.01 and 2.25 Å; nearest metal Ga at 2.83 Å", "moved_from_there_Å": 0.82, "in_the_perfect_film_in_r²SCAN": {"C_Q_MHz": 17.2, "η": 0.55}, "C_Q_MHz": {"r²SCAN": 18.1, "LAK": 18.1, "HSE06": 18.5}, "η": {"r²SCAN": 0.03, "LAK": 0.03, "HSE06": 0.03}}], "other_atoms_within_4_Å": {"columns": "the atom (and its neighbours), its distance from the defect in Å, C_Q in MHz in the perfect film in r²SCAN, the same here in r²SCAN, LAK and HSE06, and η here in r²SCAN", "rows": ["O 100 (Ga3, was Ga4) 1.80 2.65 3.63 3.43 3.75 0.90", "Ga 18 (4 O, was 5 O) 1.98 -21.2 -22.7 -22.8 -23.6 0.84", "Ga 64 (5 O, was 6 O) 2.09 -10.2 -18.9 -19.1 -19.7 0.52", "O 106 (Ga3) 2.32 4.83 3.64 3.52 3.71 0.21", "O 81 (Ga3) 2.42 6.19 6.05 5.75 6.21 0.72", "Ga 10 (4 O, was 5 O) 2.49 -18.2 14.0 13.9 14.5 0.12", "O 95 (Ga3) 2.54 5.54 6.32 6.03 6.41 0.26", "O 121 (Ga3) 2.84 4.39 4.25 4.04 4.40 0.29", "O 139 (Ga3, was Ga4) 2.90 4.39 5.39 5.10 5.51 0.56", "O 172 (Ga3) 2.99 6.09 5.84 5.52 5.96 0.19", "Ga 17 (4 O) 3.06 12.6 8.5 8.4 8.7 0.18", "O 101 (Ga3) 3.11 5.19 5.13 4.86 5.24 0.60", "Ga 53 (5 O, was 4 O) 3.11 11.2 12.7 12.8 13.4 0.71", "O 140 (Ga3) 3.17 5.75 5.22 4.91 5.39 0.61", "Ga 38 (5 O) 3.19 -13.2 -12.3 -12.4 -12.6 0.83", "O 163 (Ga3) 3.48 6.01 6.39 6.00 6.59 0.60", "Ga 12 (4 O) 3.51 15.6 -15.8 -15.8 -16.3 0.70", "O 102 (Ga3) 3.80 6.47 6.68 6.26 6.86 0.44"]}, "run_times": ["r²SCAN ground state, with core levels and field gradients, in VASP, 2 runs (179 to 180 atoms): 594 to 624 s each on 16 vCPUs (AMD EPYC, Intel Xeon).", "LAK ground state, with core levels and field gradients, in VASP (179 atoms): 707 s on 16 vCPUs (Intel Xeon).", "HSE06 ground state, with core levels and field gradients, in VASP (179 atoms): 3,094 s on 16 vCPUs (AMD EPYC)."]}